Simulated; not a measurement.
{"property": "capture of carriers at a defect's level", "host": "wurtzite AlN", "formula": "AlN", "space_group": "P6_3mc", "defect": "S on a site of N next to Si on a site of Al", "symbol": "S_N–Si_Al", "level": "(+1/0)", "series": ["Capture at the levels of S_N–Si_Al in wurtzite AlN", "Capture at the (+1/0) level of S_N in wurtzite AlN, alone and with a neighbouring defect", "Capture at the (+1/0) level of Si_Al in wurtzite AlN, alone and with a neighbouring defect"], "method": "Every value is calculated by DFT, and not measured, in our plane-wave PAW DFT code. Each is under its method's name: the screened hybrid HSE06; DD-r²SCAN, which is r²SCAN with a share of 1/ε∞ = 0.236 of unscreened exact exchange; the middle-range hybrid HISS; or plain r²SCAN, whose gap is too narrow. The cell has 160 sites, on r²SCAN's lattice, with one mean-value k-point and smooth cutoffs centred on 480 eV (HSE06 and HISS) and 510 eV (DD-r²SCAN and r²SCAN). Each charge's start came from a search of many sites, shapes and spins in r²SCAN and HSE06, on an earlier build. HSE06 relaxed those starts. To find two states that a downhill path joins, one charge's structure is then given the other charge and relaxed. Each method relaxed both states at those spins, and followed each along the line through the minima, with closed shells kept unpolarised. Lower electronic states were searched for at both minima's structures, and not at the other points. The points take a looser SCF tolerance than the default, which moved a test's energy by under 0.2 meV. Where the carrier leaves its orbital on the defect, the difference of the two curves is extended as a straight line. Levels have Kumagai and Oba's correction (Phys. Rev. B 89, 195205), and count from that method's own band edges. The ions beyond the cell are added, as a second vibration that a point charge displaces, to the relaxation energies, Huang–Rhys factors, light, barriers and cross-sections. Cross-sections follow Alkauskas, Yan and Van de Walle (Phys. Rev. B 90, 075202), on each method's anharmonic curves. All take HSE06's electron–phonon coupling with the bands within 26 meV of the edge, uncorrected for the cell's charge, and a point charge's Sommerfeld factor at HSE06's harmonic mean mass. That analysis is by our own code. There is no spin–orbit coupling, dispersion term, vibrational entropy or narrowing of the gap by vibrations.", "lab_check": {"result": "This kind missed most of the marks that were set before it was compared with measurements. Only its levels passed. The figures are HSE06's, mostly for Si, Ge and GaN, and no gate oxide or silicon nitride was checked.", "levels": "Passed in HSE06 and DD-r²SCAN, and missed in the other two. 55 of 57 were found, and missed by 0.13 eV on average (10% of the gap), and by up to 0.67. DD-r²SCAN's missed by 0.13, HISS's by 0.18 and r²SCAN's by 0.28. Differences within a host missed by 0.14 eV, which is 90% of their mean size, though those over 0.2 eV had the right sign in 93% of pairs. The only three in oxides (Ga₂O₃ and ZnO) were all about 0.4 eV too shallow (34 to 71% of their depth). HSE06's gaps of GaN and AlN are 8% too narrow, and the other hybrids' 5 to 16% too wide. Oxides' gaps may be further off.", "relaxation_energies": "Missed. 20 were too large by 0.17 eV on average (53% of the measured mean), as an offset and not a factor, and the other hybrids' were larger still. In GaN about 0.07 eV of that comes from how the measured ones are defined. Changes within a host were good to 28%, and those over 0.1 eV had the right sign in 96% of pairs. Ten phonon energies were 37% too low, largely as they leave out the ions beyond the cell.", "light": "Missed. All 16 energies were too low, by 0.45 eV on average (17%; DD-r²SCAN's missed by 12% and HISS's by 11%) and by up to 1.3 in ZnO, though changes over 0.2 eV within a host all had the right sign. Ten widths in GaN were within 11% on average, but their order was unreliable.", "cross_sections": "Missed badly. 30 of 44 got a value. The 16 that release under three times their relaxation energy were off by a median factor of 10, and by up to 10⁵. The other 14 were off by a median factor of about 6,000, and by up to 10¹⁰ or more, nearly all too low, as were all 7 at attractive centres.", "barriers": "Missed. The cross-sections' own had a value for only 11, which missed by 0.02 eV on average, or as much as their size. Of the 16 classical barriers on the curves, 8 were under 0.1 eV, and the rest were 0.12 to 2.3 eV. So a high barrier or a small cross-section here doesn't show that the real capture is slow."}, "known_error": "A random sample, of 69 levels of 25 defects, was repeated in HSE06 in a cell about twice as large, at one k-point. In gaps over 2 eV the levels moved by 0.3% of the gap on average, the relaxation energies by 1.5% of their mean and the barriers by 5% of theirs. In narrower gaps those were 1.3%, 7% and 27%, the last mostly in a few cases. Cross-sections typically moved under twofold, but at worst by over 10⁵ (in Ge). By the later, fuller set of those repeats, about one in nine distances between the minima, and one in seven Huang–Rhys factors, moved by 10% or more. Searching 26 crossings in all coordinates changed their barriers by about 20% of their mean, and lowered 5 by over 0.1 eV. In a small cell, VASP's HSE06 repeated 172 sums of the two relaxation energies to 0.3% of their mean in the wider gaps, and to 0.5% in the narrower. In one more it ended in another electronic state, and was 55% higher. A barrier that rests on an extended curve is rough. Searching 61 defects again, with three times the random moves, found a lower state at 7 of their 183 stable charges (4%).", "definitions": "Q is the mass-weighted distance along the straight line from the higher charge's minimum (x = 0) to the lower's (x = 1). A charge's relaxation energy is its energy at the other's structure above its own minimum. Its phonon energy is from the cell's curvature along Q about that minimum, and its Huang–Rhys factor counts the phonons in its relaxation. A barrier on the curves is the least classical energy at which the two states meet, with the carrier at its band's edge. Tunnelling or a crossing off the line can make a real activation energy far lower, and a repulsive centre's field adds to it. Marcus's is (released − λ)²/4λ, for the mean relaxation energy λ, where the two are within twofold. A capture is inverted if it releases more than the final charge's relaxation energy. Light's energies are vertical ones, between the level and that band's edge. They're given where they lie in the gap and both charges keep the carrier on the defect, and don't show that it glows. A width is at half height, for a Gaussian. It takes one vibration along the line for all those in the cell, and so is narrower than they would give wherever soft and stiff ones both take part. A cross-section is for direct capture by many phonons alone, into one final structure, and is the coefficient over √(3kT/m), with the density-of-states mass. It leaves out capture through excited or hydrogen-like states, other vibrations, Auger capture and light, so a real one can be far larger. The carrier is taken to be in its band, though many oxides trap holes by themselves. A host's atom between the sites, with an empty site beside it, has sometimes just swung aside by about 1 Å, with its bonds whole. A small v is a vacancy.", "band_gap_eV": {"HSE06": 5.59, "DD-r²SCAN": 6.65, "HISS": 6.62, "r²SCAN": 4.91}, "level_above_valence_band_eV": {"HSE06": 4.3, "DD-r²SCAN": 4.95, "HISS": 4.9, "r²SCAN": 3.81}, "distance_between_the_minima_u½Å": {"HSE06": 1.55, "DD-r²SCAN": 1.55, "HISS": 1.59, "r²SCAN": 1.54}, "longest_move_of_an_atom_Å": {"HSE06": 0.2, "DD-r²SCAN": 0.19, "HISS": 0.2, "r²SCAN": 0.19}, "part_of_each_relaxation_energy_from_ions_beyond_the_cell_eV": 0.2, "states": [{"charge": 1, "net_spin_μB": 1, "structure_in_HSE06": "One S lies on a 4-fold site of N, with 3 Al at 2.23 to 2.27 Å and 1 Si at 2.30 Å. One Si lies 0.56 Å from a 4-fold site of Al, with 3 N at 1.77 to 1.78 Å and 1 S at 2.30 Å. Those two atoms are 2.30 Å apart.", "relaxation_energy_eV": {"HSE06": 1.32, "DD-r²SCAN": 1.4, "HISS": 1.45, "r²SCAN": 1.31}, "phonon_energy_meV": {"HSE06": 60, "DD-r²SCAN": 63, "HISS": 63, "r²SCAN": 60}, "Huang_Rhys_factor": {"HSE06": 20.0, "DD-r²SCAN": 21.0, "HISS": 22.0, "r²SCAN": 20.0}}, {"charge": 0, "net_spin_μB": 0, "structure_in_HSE06": "One S lies on a 4-fold site of N, with 3 Al at 2.21 to 2.24 Å and 1 Si at 2.50 Å. One Si lies 0.76 Å from a 4-fold site of Al, with 3 N at 1.81 to 1.82 Å, 2 Al at 2.41 to 2.42 Å and 1 S at 2.50 Å. Those two atoms are 2.50 Å apart.", "relaxation_energy_eV": {"HSE06": 1.23, "DD-r²SCAN": 1.32, "HISS": 1.38, "r²SCAN": 1.18}, "phonon_energy_meV": {"HSE06": 67, "DD-r²SCAN": 69, "HISS": 69, "r²SCAN": 66}, "Huang_Rhys_factor": {"HSE06": 17.0, "DD-r²SCAN": 18.0, "HISS": 19.0, "r²SCAN": 16.0}}], "electron_capture": {"reaction": "S_N–Si_Al(+1) + e⁻ → S_N–Si_Al(0)", "centre": "attractive", "energy_released_eV": {"HSE06": 1.3, "DD-r²SCAN": 1.69, "HISS": 1.72, "r²SCAN": 1.09}, "barrier_on_the_curves_eV": {"HSE06": 0.0, "DD-r²SCAN": 0.04, "HISS": 0.03, "r²SCAN": 0.0}, "Marcus's_barrier_eV": {"HSE06": 0.0, "DD-r²SCAN": 0.02, "HISS": 0.02, "r²SCAN": 0.0}, "emitted_light_eV": {"HSE06": 0.07, "DD-r²SCAN": 0.38, "HISS": 0.34}, "absorbed_light_that_frees_the_carrier_eV": {"HSE06": 2.62, "DD-r²SCAN": 3.09, "HISS": 3.17, "r²SCAN": 2.4}, "doubts_on_the_cross_section": "A value over 1.4e-13 cm² passes what s-wave scattering allows at 300 K, so it only shows that the capture is very fast.", "direct_multiphonon_cross_section_at_300_K_cm²": {"HSE06": 6.4e-13, "DD-r²SCAN": 3.1e-13, "HISS": 3.8e-13, "r²SCAN": 5.9e-13}, "its_range_among_the_hybrids_in_decades": 0.3, "in_HSE06": {"coupling_eV_per_u½Å": 0.15, "coupling_taken_at": "S_N–Si_Al(0)", "Sommerfeld_factor_at_300_K": 11.0, "coefficient_at_300_K_cm³_per_s": 1.4e-05, "cross_section_cm²": {"150 K": 1.3e-12, "450 K": 4e-13}, "its_activation_energy_near_300_K_eV": -0.03}}, "hole_capture": {"reaction": "S_N–Si_Al(0) + h⁺ → S_N–Si_Al(+1)", "centre": "neutral", "energy_released_eV": {"HSE06": 4.3, "DD-r²SCAN": 4.95, "HISS": 4.9, "r²SCAN": 3.81}, "barrier_on_the_curves_eV": {"DD-r²SCAN": "over 2.5", "HISS": "over 2.5"}, "Marcus's_barrier_eV": {"HSE06": 1.78, "DD-r²SCAN": 2.38, "HISS": 2.14, "r²SCAN": 1.33}, "emitted_light_eV": {"HSE06": 2.97, "DD-r²SCAN": 3.56, "HISS": 3.45, "r²SCAN": 2.51}, "its_width_at_0_K_eV": {"HSE06": 0.71, "DD-r²SCAN": 0.74, "HISS": 0.75, "r²SCAN": 0.71}, "absorbed_light_that_frees_the_carrier_eV": {"HSE06": 5.53, "DD-r²SCAN": 6.27, "HISS": 6.28}, "doubts_on_the_cross_section": "In HSE06 the capture releases over three times its relaxation energy, where one vibration gives far too little, and other routes usually take over.", "direct_multiphonon_cross_section_at_300_K_cm²": {"HSE06": "under 1e-24", "DD-r²SCAN": "under 1e-24", "HISS": "under 1e-24", "r²SCAN": "under 1e-24"}, "in_HSE06": {"coupling_eV_per_u½Å": 0.0066, "coupling_taken_at": "S_N–Si_Al(+1)", "Sommerfeld_factor_at_300_K": 1.0}}, "agreement_between_methods": {"the_level_lies": {"in the gap's upper half": "HSE06, DD-r²SCAN, HISS and r²SCAN"}, "the_lower_barrier_on_the_curves_is": {"the electron's": "HSE06, DD-r²SCAN, HISS and r²SCAN"}, "the_electron's_capture_is": {"inverted": "HSE06, DD-r²SCAN and HISS", "not inverted": "r²SCAN"}, "the_hole's_capture_is": {"inverted": "HSE06, DD-r²SCAN, HISS and r²SCAN"}, "range_of_λ_among_the_hybrids_as_percent_of_its_mean": 10}, "atoms_in_HSE06": {"orbital_that_takes_the_carrier": "By Löwdin's projections at x = 0.5 and one k-point, which can make like atoms differ, it has 36% on Si1 (mostly p), 8% on Al4 (mostly p), 8% on N2 (mostly p), 8% on Al5 (mostly p), 7% on N1 (mostly p) and 5% on N4 (mostly p), and 3% on the half of the atoms that is furthest from the defect.", "bonds_and_near_distances_that_change_most_Å_from_+1_to_0": ["Al4–Si1 2.639 → 2.407", "Al5–Si1 2.650 → 2.419", "S1–Si1 2.304 → 2.495", "Al5–N6 1.902 → 1.967", "Al4–N5 1.902 → 1.965", "Al6–N1 1.909 → 1.867"], "columns": "atom | place at x = 0, in Å from the defect's middle | move to x = 1, in Å | moments at x = 0 and 1, in μB | Bader charges likewise", "nearest_atoms": ["S1 | -0.94 -0.54 -0.38 | -0.01 0.00 0.02 | 0.01 0.00 | -1.67 -1.66", "Si1 | 0.94 0.54 0.38 | 0.17 0.09 0.05 | 0.32 0.00 | 2.44 1.65", "N1 | 0.47 2.06 -0.41 | -0.05 0.01 -0.03 | 0.08 0.00 | -2.47 -2.45", "N2 | 2.01 -0.63 -0.41 | -0.02 -0.05 -0.03 | 0.08 0.00 | -2.47 -2.45", "N3 | 0.50 0.29 2.09 | -0.01 0.00 0.02 | 0.05 0.00 | -2.46 -2.46", "Al1 | -1.07 -2.66 0.29 | -0.01 0.02 -0.01 | 0.00 0.00 | 2.46 2.46", "Al2 | -2.84 0.41 0.29 | 0.00 -0.01 -0.01 | 0.00 0.00 | 2.46 2.46", "Al3 | -1.07 -0.62 -2.65 | 0.00 0.00 0.05 | 0.00 0.00 | 2.47 2.47", "Al4 | 3.57 0.33 0.23 | -0.07 0.07 0.03 | 0.09 0.00 | 2.48 2.47", "Al5 | 2.08 2.93 0.23 | 0.02 -0.10 0.03 | 0.08 0.00 | 2.48 2.47", "Al6 | -1.09 2.96 0.21 | 0.00 -0.01 -0.01 | 0.01 0.00 | 2.49 2.48", "N4 | 3.64 2.10 -0.42 | 0.07 0.04 -0.05 | 0.05 0.00 | -2.50 -2.49", "N5 | 5.10 -0.61 -0.38 | -0.03 0.02 0.01 | 0.00 0.00 | -2.48 -2.48", "N6 | 2.04 4.73 -0.37 | 0.01 -0.03 0.01 | 0.00 0.00 | -2.48 -2.48"]}, "curves_in_HSE06": {"columns": "x | Q in u½Å | the cell's energy in eV above its own minimum, of S_N–Si_Al(+1) | of S_N–Si_Al(0). Brackets mark a point that the curve leaves out, as one charge's electrons are changing their state there or before it, and a dash one that wasn't obtained.", "points": ["-1.87 | -2.90 | (2.400) | –", "-1.23 | -1.91 | 1.330 | (3.088)", "-0.77 | -1.20 | 0.580 | (2.416)", "-0.36 | -0.56 | 0.132 | 1.690", "0.00 | 0.00 | 0.000 | 1.033", "0.25 | 0.39 | 0.067 | 0.623", "0.50 | 0.78 | 0.272 | 0.294", "0.75 | 1.17 | 0.622 | 0.077", "1.00 | 1.55 | 1.123 | 0.000", "1.34 | 2.08 | 2.058 | 0.158", "1.66 | 2.58 | 3.200 | 0.616", "1.98 | 3.07 | 4.624 | 1.415", "2.30 | 3.57 | 6.375 | 2.617"]}, "host_crystal": {"primitive_cell_Å": ["3.1071 0.0000 0.0000", "-1.5536 2.6908 0.0000", "0.0000 0.0000 4.9789"], "supercell_matrix": [[-4, 0, 0], [1, -2, 2], [2, 5, 0]], "nearest_image_Å": 12.4, "means_over_directions_in_r²SCAN": {"optical_permittivity": 4.24, "static_permittivity": 8.23, "mean_longitudinal_optical_phonon_meV": 113}, "masses_of_one_band_and_valley_in_HSE06": {"electron": {"density_of_states": 0.3, "harmonic_mean": 0.3}, "hole": {"density_of_states": 1.6, "harmonic_mean": 0.64}}}, "run_times": ["HSE06 relaxation and search for lower electronic states in our DFT code, 3 runs (160 atoms): 17 to 21 s each on one H100.", "HSE06 in our DFT code: both charges' relaxations, the points of both curves, and the searches for lower electronic states (160 atoms): 111 s on one H100.", "HSE06 relaxation of the perfect supercell, and band edges in the primitive cell, in our DFT code (160 atoms): 16 s on one H200.", "HSE06 electron–phonon couplings with the band edges in our DFT code (160 atoms): 89 s on one H100.", "DD-r²SCAN in our DFT code: both charges' relaxations, the points of both curves, and the searches for lower electronic states (160 atoms): 201 s on one H100.", "DD-r²SCAN relaxation of the perfect supercell, and band edges in the primitive cell, in our DFT code (160 atoms): 17 s on one H200.", "HISS in our DFT code: both charges' relaxations, the points of both curves, and the searches for lower electronic states (160 atoms): 200 s on one H100.", "HISS relaxation of the perfect supercell, and band edges in the primitive cell, in our DFT code (160 atoms): 34 s on one H200.", "r²SCAN in our DFT code: both charges' relaxations, the points of both curves, and the searches for lower electronic states (160 atoms): 661 s on 32 vCPUs (AMD EPYC 9755).", "r²SCAN relaxation of the perfect supercell, and band edges in the primitive cell, in our DFT code (160 atoms): 12 s on one H200."]}